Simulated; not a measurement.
{"formula": "Ca3LaMg2", "space_group": "Pmc2_1", "property": "magnetic ground state among collinear orders", "method": {"name": "r²SCAN", "program": "dft", "known_error": "On metals with no moment on V to Ni or in an f shell in our tests, it told rightly whether a magnet has a net moment or is an antiferromagnet in 4 of 7, gave moments to 7 of 18 that have no magnetic order, and made weak magnets' moments several times too large. Its competing phases and elements may have used any of our builds. Put on one zero, their energies agreed within 0.13 meV per atom in nine of ten, but about one magnetic run in fifty ended in another state."}, "notes": ["The moments are spins alone, and a site's is that within a sphere whose radius is about 0.4 of its atom's shortest bond.", "The polarisation is averaged over about 0.1 eV."], "caution": "Some of these results are doubtful; see the notes after them.", "values": {"magnetic_order": "ferromagnetic", "kind_of_order_is_decided_in_this_method": false, "net_moment_μB_per_formula_unit": 0.4, "magnetisation_T": 0.022, "site_moments_μB": {"La": 0.12}, "spin_polarisation_at_fermi_level_percent": 2, "list_of_orders": [{"order": "parallel spins", "energy_meV_per_magnetic_atom": 0}, {"order": "no moments", "energy_meV_per_magnetic_atom": 4.2}]}, "structure": {"cell": {"a": 5.624, "b": 10.486, "c": 7.103}, "sites": [["Ca", "2a", 0, 0.0416, 0], ["Ca", "2a", 0, 0.3133, 0.3718], ["Ca", "2b", 0.5, 0.1836, 0.7235], ["La", "2b", 0.5, 0.465, 0.0956], ["Mg", "2a", 0, 0.3606, 0.8497], ["Mg", "2b", 0.5, 0.1452, 0.2417]], "relaxed_in": "r²SCAN", "starting_structure": "a calculated one from the Alexandria database"}, "ground_state": {"method": "r²SCAN", "program": "dft", "energy_above_hull_meV_per_atom": 54}, "notes_on_the_results": {"notes": ["By their coarse meshes of k-points, the list's energies can be several meV off.", "The magnetic order is undecided, since the lowest states are too close to rank with confidence. One of them has no moments, and the values are for another. DFT often gives a metal weak moments that the real one lacks, so this one's may not be real.", "This is the lowest state found from seven collinear starts. The list's distances and energies, per La, are from rougher runs with fewer k-points, on the structure relaxed from parallel spins. With the full k-points, and relaxed only where that promised a gain, the best other state lies 2.2 meV per La higher."]}}